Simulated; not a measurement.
{"formula": "SrV2O5", "space_group": "Pmmn", "property": "lattice thermal conductivity", "of": {"temperature_K": 300}, "method": {"name": "the phonons' Boltzmann equation with three-phonon, four-phonon and isotope scattering but none by spins, and wave-like tunnelling between branches, on forces from r²SCAN+U", "program": "The DFT code, phono3py 4.13 and FourPhonon 1.3, with our own scripts for the force constants", "known_error": "In our test of r²SCAN near 300 K on 44 crystals that are bonded in three dimensions, it lay typically 13% above single crystals' measured values and 50% above polycrystals', and one in ten was off by a factor of 2. None of those was a metal or a magnet, or held hydrogen."}, "notes": ["The crystal is taken as perfectly ordered, and any mixing of its elements on one kind of site, as in a solid solution, would usually lower the conductivity, and greatly if their masses differ widely.", "The conductivity is a mean over directions, for the perfect lattice as it is at 0 K, whether or not that survives to this temperature.", "The force constants were fitted to the forces in 86 randomly displaced supercells, with Born charges found by perturbation theory with PBEsol+U, on the crystal as relaxed in that, with a U of 2.4 eV on V.", "The forces are those of the antiferromagnetic state that was calculated, at 0 K. Heat that the spins carry is left out, and so is their scattering of phonons. That scattering would lower the lattice's part, above all where the spins are disordered. In our test at 300 K, MnF₂, MnO and MnTe, and NiO and Fe₂O₃ with a U, came out at 0.7 to 1.4 times their measured conductivities, but Cr₂O₃ at 3.4 times.", "The strongest bonds set the cubic forces' share, which says little of a loosely held atom.", "The carriers' medians are weighted by the heat that each mode carries, and that of the free path needn't be the product of the other two. These medians follow whichever modes still carry the heat, so more scattering can raise them.", "The carriers' speed along a direction is only its part that way, and the figures that name no direction are of the mean.", "Branches are counted from the lowest at each wavevector.", "The phonons' mesh has 585 wavevectors, and a listed mode's share of the heat is that of all its equivalent wavevectors together. The modes nearest Γ also stand for the longer waves that the mesh misses, so their shares, and those of the lowest frequencies, depend on the mesh.", "Tunnelling between branches is in the conductivity, and is left out of the shares of the heat and of the medians.", "The grains' walls are taken to scatter every phonon. The values by axis within one grain have the bulk crystal's tunnelling.", "An element's sites are numbered in the order in which the structure lists them.", "The heat capacity and the diffusivity too are the vibrations' alone.", "Wavevectors q are in the reciprocal axes of the conventional cell.", "The remaining notes are on the crystal's structure and ground state.", "r²SCAN+U can choose the wrong magnetic order, or give one to a crystal that really has none.", "A U can give moments to a compound with one d electron that really has none, as it does the metal SrVO₃, and VO₂, whose ions really pair."], "values": {"conductivity_W_per_m_K": 7.2, "conductivity_by_axis_W_per_m_K": {"a": 10, "b": 7.1, "c": 4.6}, "isotopically_pure_conductivity_W_per_m_K": 7.3, "conductivity_in_100_nm_grains_W_per_m_K": 5.0, "conductivity_by_axis_within_one_100_nm_grain_W_per_m_K": {"a": 6.9, "b": 4.8, "c": 3.2}, "frequency_below_which_heat_is_carried_in_100_nm_grains_cm-1": {"50%": 90, "90%": 398}, "percent_of_heat_by_the_lowest_three_branches_in_100_nm_grains": 47, "lattice_thermal_diffusivity_mm2_per_s": 3.1, "isochoric_heat_capacity_MJ_per_m3_K": 2.32, "heat_carriers": {"median_free_path_nm": 29, "median_speed_km_per_s": 3.0, "median_lifetime_ps": 9.8, "percent_of_heat_capacity_that_carries_half_the_heat": 1.3}, "heat_carriers_along_the_best_direction": {"median_speed_km_per_s": 2.5, "median_lifetime_ps": 9.1, "percent_of_heat_capacity_that_carries_half_the_heat": 0.79}, "heat_carriers_along_the_worst_direction": {"median_speed_km_per_s": 2.2, "median_lifetime_ps": 11, "percent_of_heat_capacity_that_carries_half_the_heat": 0.62}, "frequency_below_which_heat_is_carried_cm-1": {"50%": 65, "90%": 350}, "percent_of_heat_by_frequency_cm-1": {"0 to 100": 68, "100 to 200": 15, "200 to 300": 3, "300 to 400": 7, "400 to 500": 1, "500 to 600": 3, "over 600": 3}, "percent_of_heat_by_branch": {"1": 22, "2": 20, "3": 20, "4": 6, "5": 5, "6": 2, "7 to 48": 25}, "modes_that_carry_the_most_heat": [{"branch": 3, "at": "q = (0, 1/5, 0)", "equivalent_wavevectors": 2, "frequency_cm-1": 35, "speed_km_per_s": 5.4, "lifetime_ps": 81, "percent_of_heat": 3.6}, {"branch": 3, "at": "q = (1/13, 0, 0)", "equivalent_wavevectors": 2, "frequency_cm-1": 45, "speed_km_per_s": 6.2, "lifetime_ps": 46, "percent_of_heat": 3.2}, {"branch": 1, "at": "q = (1/13, 1/5, 0)", "equivalent_wavevectors": 4, "frequency_cm-1": 27, "speed_km_per_s": 3.2, "lifetime_ps": 68, "percent_of_heat": 2.1}, {"branch": 1, "at": "q = (1/13, 0, 1/9)", "equivalent_wavevectors": 4, "frequency_cm-1": 25, "speed_km_per_s": 2.7, "lifetime_ps": 86, "percent_of_heat": 2.0}, {"branch": 2, "at": "q = (0, 1/5, 0)", "equivalent_wavevectors": 2, "frequency_cm-1": 27, "speed_km_per_s": 4.5, "lifetime_ps": 65, "percent_of_heat": 2.0}, {"branch": 2, "at": "q = (1/13, 0, 0)", "equivalent_wavevectors": 2, "frequency_cm-1": 32, "speed_km_per_s": 4.5, "lifetime_ps": 50, "percent_of_heat": 1.9}, {"branch": 2, "at": "q = (1/13, 1/5, 1/9)", "equivalent_wavevectors": 8, "frequency_cm-1": 38, "speed_km_per_s": 3.4, "lifetime_ps": 28, "percent_of_heat": 1.8}, {"branch": 3, "at": "q = (0, 0, 1/9)", "equivalent_wavevectors": 2, "frequency_cm-1": 27, "speed_km_per_s": 3.9, "lifetime_ps": 56, "percent_of_heat": 1.6}], "heat_capacity_weighted_anharmonic_linewidth_percent_of_frequency": 1.5, "cubic_forces_at_classical_thermal_displacements_percent_of_harmonic": 16, "four_phonon_percent_of_heat_carrying_phonons_scattering": 5, "tunnelling_percent_of_conductivity": 4}, "structure": {"origin_choice": 2, "cell": {"a": 3.706, "b": 11.216, "c": 5.135}, "sites": [["Sr", "2a", 0.25, 0.25, 0.1325], ["V", "4e", 0.25, 0.5954, 0.3932], ["O", "2b", 0.25, 0.75, 0.5469], ["O", "4e", 0.25, 0.0738, 0.4841], ["O", "4e", 0.25, 0.617, 0.0757]], "relaxed_in": "r²SCAN+U (U = 1 eV on V)", "starting_structure": "a calculated one from the Open Quantum Materials Database"}, "ground_state": {"method": "r²SCAN+U", "program": "dft", "energy_above_hull_meV_per_atom": 0, "magnetic_order": "antiferromagnetic"}, "notes_on_the_results": {"notes": ["The conductivity would be 6% higher without four-phonon scattering, and 1% lower in the relaxation-time approximation.", "Our own correction for the longest sound waves, which phono3py's mesh samples poorly, gives 12% of the conductivity.", "Tunnelling isn't calculated again for the mean values without four-phonon scattering, with one isotope of each element and in grains, but is held at 0.25 W/(m K).", "By the fitted force constants, the lowest optical mode at Γ is 82 cm⁻¹, moving the atoms mostly along c, with 56% of its kinetic energy on Sr, 25% on V and 20% on O; and the lowest mode of the waves that double the cell, at q = (0, 0, 1/2), is 33 cm⁻¹, with 43% of its kinetic energy on Sr, 32% on V and 25% on O (13% on O2). Under 40 cm⁻¹ the fit can be off by tens of cm⁻¹, and can hide a weak instability.", "A separate calculation of its harmonic spectrum, by frozen waves, found no imaginary mode at its own wavevectors."]}, "run_times": {"this_property": ["Drawing of randomly displaced supercells: 3 s on 4 vCPUs (Intel Xeon).", "r²SCAN+U single point, 55 runs (spin-polarised): from 17 s (48 atoms, 12 k-points) to 3.0 min (80 atoms, 10 k-points) on 16 vCPUs, summing to 52 min.", "r²SCAN+U single point, 26 runs (spin-polarised): from 53 s (48 atoms, 12 k-points) to 18 min (80 atoms, 12 k-points) on 4 vCPUs, summing to 80 min.", "r²SCAN+U single point, 9 runs (spin-polarised): from 4 s (64 atoms, 10 k-points) to 5 s (80 atoms, 10 k-points) on one H100 GPU, summing to 40 s.", "PBEsol+U single point, 4 runs (16 atoms, spin-polarised): from 8 s to 11 s (both of those: 36 k-points) on 4 vCPUs (AMD EPYC), summing to 36 s.", "PBEsol+U single point (16 atoms, 210 k-points, spin-polarised): 14 s on 16 vCPUs (AMD EPYC).", "PBEsol+U search for the lowest filling of the orbitals, 2 runs (16 atoms, 18 k-points, spin-polarised, light settings): 9 to 11 s each on 4 vCPUs (AMD EPYC).", "PBEsol+U relaxation (16 atoms, 36 k-points, spin-polarised, 6 steps): 10 s on 16 vCPUs (AMD EPYC).", "PBEsol+U single point with band energies, 3 runs (16 atoms, 210 k-points, spin-polarised): from 15 s (bands at 64 k-points) to 27 s (bands at 30 k-points) on 16 vCPUs (AMD EPYC), summing to 65 s.", "PBEsol+U DFPT permittivity and Born charges with their ground state (16 atoms, 72 k-points, 144-point k-mesh for the field's response in a reduced basis, spin-polarised): 97 s on one H100 GPU.", "phono3py and FourPhonon, phonon Boltzmann transport with three-phonon scattering and randomly sampled four-phonon processes, after a fit of force constants to given forces (16 atoms, 585 three-phonon q-points): 5.7 min on 16 vCPUs (AMD EPYC).", "Together these used 21 vCPU-hours and 2.3 min of an H100."]}}